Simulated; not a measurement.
{"property": "XPS core-level shifts at a defect", "host": "α-quartz SiO₂", "formula": "SiO2", "space_group": "P3_221", "defect": "Mg on a site of Si next to Zr on a site of Si", "symbol": "Mg_Si–Zr_Si(-2)", "charge": -2, "series": ["Core-level shifts of Zr in α-quartz SiO₂", "Core-level shifts of Mg in α-quartz SiO₂", "Core-level shifts of the host's atoms around a guest on a site of Si next to Zr on a site of Si in α-quartz SiO₂"], "method": "Every value is calculated by DFT, and not measured, in the plane-wave PAW program VASP 6.6.1. The cell has 144 sites, on a lattice from r²SCAN in our DFT code, with one mean-value k-point, a cutoff of 410 eV and the PAW files Mg_GW, O, Si_GW and Zr_sv. The start is the lowest state of this charge in an earlier search of many sites, shapes and spins, in r²SCAN and HSE06. Its relaxation is in the meta-GGA r²SCAN, as a closed shell. That state's bonds, charges and core levels are used to choose at most three atoms, within 5.5 Å of the defect. On that structure, r²SCAN, the screened hybrid HSE06 and the GGA PBEsol give each one's binding energy as the difference of two total energies (ΔSCF), without and with a whole core hole. Its electron leaves the cell, the valence electrons relax, and the atoms and the other core electrons are held. The hole has no spin, and there is no spin–orbit coupling. Such an energy holds a constant of the PAW file, so only its shift is given, from a reference in the same supercell. Our own code aligns each cell with the perfect one by its far atoms' core levels, and takes out the potential of a charged defect's images, as Kumagai and Oba's point charges (Phys. Rev. B 89, 195205) in the crystal's calculated static permittivity. Bader charges are from critic2, with the smooth valence density summed in the whole density's basins, so they can differ from all-electron ones. The warm-ups start from neutral atoms' density, which in a charged cell draws a harmless warning from VASP's mixer (BRMIX).", "definitions": "A positive shift is to a higher binding energy. It's that between two peaks of one sample, with one Fermi level, in the limit of few defects. A defect that moves the Fermi level also moves all the peaks together, which isn't counted. A charged defect's own potential is counted, with no screening by free carriers or by a nearby defect of the other sign. The initial-state part is from the Kohn–Sham core level in the ground state, and the screening part is the rest, which is negative where the electrons screen the hole better than at the reference. The final state is the one that an SCF with a closed shell reached, and there are no satellites, widths or intensities. Few atoms lie beside a dilute defect, so a shift doesn't show that its peak could be seen. A small v is a vacancy.", "lab_check": "This method missed its lab check, whose mark was a mean miss of 25%. On 36 shifts of a host's atom with one or two known bonds changed, r²SCAN's mean miss was 0.63 eV, or 56% of the measured shifts' mean size (59% in HSE06 and 52% in PBEsol). Of the 34 that were measured at 0.3 eV or more, it gave 33 the right sign and 1 almost no shift, but it gave the smaller shift of Si–H in silicon the wrong sign. All are lines of O, C, Si, Ge or As, so no metal's line was checked, and none was measured at a lone defect in a bulk crystal. They are of the same bond at a surface, at an interface or in a film, where its strain, screening and charge differ. Our shift was too large in 13 of the 14 where our defect was charged (mostly O–H), and too small in 15 of the 22 where it was neutral. On 6 shifts between two forms of a guest, mostly in heavily doped or implanted samples, r²SCAN's mean miss was 2.55 eV (89%), with every sign right. Most of that miss is from two shifts in SiO₂ between forms of opposite charge, which it made about 2.5 times too large.", "known_error": "In our tests in r²SCAN, a cell about twice as large moved 35 shifts at 16 charged defects by a mean 0.02 eV (1.5% of their mean size) and at most 0.08, and 12 shifts at 6 neutral ones by a mean 0.04 eV (6%) and at most 0.15, at a deep defect in silicon. A cutoff of 600 eV with harder PAW files for the light elements moved 20 shifts by a mean 0.01 eV (0.7%). Like atoms' core levels in the perfect cells differ by up to 0.04 eV, and mostly by under 0.01, so a shift of under 0.1 eV means little. Searching 61 defects again, with three times the random moves, found a lower state at 7 of their 183 stable charges (4%).", "notes": ["In our test on one pair of gas molecules, the frozen core of this PAW file for Mg made the Mg 2p shift 13% larger than all-electron ΔSCF's in PySCF."], "lines": [{"line": "Zr 3d", "atom": "Zr1", "which": "the defect's own Zr", "neighbours_in_r²SCAN": "4 O at 1.84 to 2.00 Å", "Bader_charge_in_r²SCAN_e": 2.55, "against": "the line of Zr_Si(0) in the same crystal", "shift_eV": {"r²SCAN": -2.54, "HSE06": -2.59, "PBEsol": -2.48}, "agreement_between_methods": "The three methods agree on the sign. They span 0.11 eV, or 4% of their mean size.", "parts_in_r²SCAN_eV": {"initial_state": -2.57, "screening": 0.03}, "alignment_and_images_included_in_r²SCAN_eV": -1.45, "reference_sites_in_r²SCAN": [{"neighbours": "4 O at 1.93 to 1.94 Å", "Bader_charge_e": 2.63}]}, {"line": "Mg 2p", "atom": "Mg2", "which": "the defect's own Mg", "neighbours_in_r²SCAN": "4 O at 1.87 to 1.92 Å", "Bader_charge_in_r²SCAN_e": 1.66, "against": "the line of Mg_Si(-2) in the same crystal", "shift_eV": {"r²SCAN": 0.15, "HSE06": 0.14, "PBEsol": 0.14}, "agreement_between_methods": "The three methods agree on the sign. They span 0.01 eV, or 7% of their mean size.", "parts_in_r²SCAN_eV": {"initial_state": 0.28, "screening": -0.13}, "alignment_and_images_included_in_r²SCAN_eV": 0.12, "reference_sites_in_r²SCAN": [{"neighbours": "4 O at 1.89 to 1.90 Å", "Bader_charge_e": 1.66}]}, {"line": "O 1s", "atom": "O3", "which": "the O whose bonds the defect changes most, or one of several such, which is on or near a site of its own, 1.8 Å from the nearest part of the defect", "neighbours_in_r²SCAN": "1 Zr at 1.84 Å and 1 Mg at 1.92 Å", "Bader_charge_in_r²SCAN_e": -1.27, "against": "the line of O in the perfect crystal", "shift_eV": {"r²SCAN": -4.91, "HSE06": -4.95, "PBEsol": -4.74}, "agreement_between_methods": "The three methods agree on the sign. They span 0.21 eV, or 4% of their mean size.", "parts_in_r²SCAN_eV": {"initial_state": -3.75, "screening": -1.16}, "alignment_and_images_included_in_r²SCAN_eV": -1.39, "reference_sites_in_r²SCAN": [{"neighbours": "2 Si at 1.61 to 1.62 Å", "Bader_charge_e": -1.62}]}], "structure_in_r²SCAN": {"shape": "One Zr lies 0.32 Å from a 4-fold site of Si, with 4 O at 1.84 to 2.00 Å. One Mg lies 0.39 Å from a 4-fold site of Si, with 4 O at 1.87 to 1.92 Å. Those two atoms are 3.21 Å apart.", "largest_force_eV_per_Å": 0.03, "nearest_and_most_shifted_atoms": {"columns": "atom, x, y and z (Å from the defect's middle), Bader charge (e), and initial-state shift (eV; Mg 2p, O 1s, Si 2p and Zr 3d) from its own site in the perfect crystal, or for one of the defect's own atoms from its reference", "rows": ["Zr1 0.380 -1.257 -0.924 +2.55 -2.57", "Mg2 -0.380 1.257 0.924 +1.66 +0.28", "O3 -0.807 0.088 -0.537 -1.27 -3.75", "O4 -1.017 2.882 0.263 -1.58 -3.81", "O5 1.472 1.061 1.209 -1.59 -3.70", "O6 -1.248 0.473 2.403 -1.58 -3.87", "O7 -0.664 -2.770 -1.666 -1.49 -2.18", "O8 1.625 -0.754 -2.391 -1.48 -2.23", "O9 1.546 -1.994 0.521 -1.49 -2.39", "Si10 -2.761 0.661 2.715 +3.20 -2.50", "Si11 -1.918 3.073 -0.997 +3.20 -2.42", "Si12 2.198 0.606 2.518 +3.21 -2.39", "Si13 2.157 0.652 -2.905 +3.22 -1.74", "Si14 -0.447 -3.811 -2.847 +3.22 -1.53", "O15 -1.026 3.531 3.238 -1.62 -1.30", "Si16 2.134 -3.409 0.908 +3.21 -1.68"]}, "references": {"Mg_Si(-2)": "One Mg lies on a 4-fold site of Si, with 4 O at 1.89 to 1.90 Å.", "Zr_Si(0)": "One Zr lies on a 4-fold site of Si, with 4 O at 1.93 to 1.94 Å."}, "primitive_cell_Å": ["4.9192 0.0000 0.0000", "-2.4596 4.2602 0.0000", "0.0000 0.0000 5.4160"], "supercell_matrix": [[-2, 1, 0], [-2, -3, 0], [2, 1, 2]], "nearest_image_Å": 13}, "run_times": ["r²SCAN relaxation in VASP, with core levels and a triplet's single point, 3 runs (144 atoms): 1,152 to 1,621 s each on 16 vCPUs (AMD EPYC, Intel Xeon).", "r²SCAN relaxation of the perfect cell in VASP, with core levels and Bader charges (144 atoms): 271 s on 16 vCPUs (Intel Xeon).", "r²SCAN single point in VASP, and its Bader charges in critic2, 4 runs (144 atoms): 145 to 232 s each on 16 vCPUs (AMD EPYC, Intel Xeon).", "r²SCAN single points without a core hole and with each, in VASP, from a semilocal warm-up, 4 runs (144 atoms): 248 to 1,264 s each on 16 vCPUs (AMD EPYC, Intel Xeon).", "HSE06 single point without a core hole, in VASP, from a semilocal warm-up, 4 runs (144 atoms): 608 to 944 s each on 16 vCPUs (AMD EPYC).", "HSE06 single point with a core hole, in VASP, from a semilocal warm-up, 6 runs (144 atoms): 685 to 1,044 s each on 16 vCPUs (AMD EPYC, Intel Xeon).", "PBEsol single points without a core hole and with each, in VASP, from a semilocal warm-up, 4 runs (144 atoms): 157 to 331 s each on 16 vCPUs (AMD EPYC, Intel Xeon).", "PBEsol single point without a core hole, in VASP, from a semilocal warm-up (144 atoms): 74 s on 16 vCPUs (Intel Xeon)."]}